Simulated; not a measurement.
{"formula": "AuGeP", "space_group": "C2", "property": "dielectric response", "method": {"name": "r²SCAN perturbation theory, at 0 K", "program": "dft"}, "notes": ["In our tests on crystals that have gaps under 1.5 eV and no Pb or Bi, the electronic permittivity was up to 40% off.", "The indices and the reflectance, at normal incidence, hold well below the gap and above the vibrations, and the polarisability is by Clausius and Mossotti's relation. A single permittivity is a mean over directions, and the single index and the reflectance follow from the mean electronic permittivity. The principal indices are listed lowest first, and the birefringence is their spread.", "Tensors have x along a and y in the plane of a and b, and a Born tensor is that of the atom at its site's listed position, with a row for each direction of the field.", "The listed frequencies are harmonic, at Γ and transverse, with each degenerate set given once. Stability away from Γ wasn't calculated.", "The static permittivity is for a cell that keeps its shape, so it leaves out any part from a piezoelectric strain.", "The values leave out spin–orbit coupling."], "caution": "Some of these results are doubtful; see the notes after them.", "structure": {"cell": {"a": 7.347, "b": 6.091, "c": 6.162, "beta": 119.51}, "sites": [["Au", "4c", 0.2456, 0, 0.2577], ["Ge", "4c", 0.1901, 0.381, 0.0845], ["P", "4c", 0.1723, 0.1295, 0.579]], "relaxed_in": "r²SCAN", "starting_structure": "a guess, made by putting other elements into another crystal's structure, and relaxing or resizing it with learned potentials"}, "values": {"static_permittivity": 21.9, "electronic_permittivity": 19.9, "ionic_permittivity": 1.99, "refractive_index": 4.46, "principal_refractive_indices": [3.66, 4.772, 4.861], "birefringence": 1.2, "reflectance_below_the_gap": 0.402, "electronic_polarisability_Å3_per_formula_unit": 12.4, "static_permittivity_tensor": [[18.5, 0, -4.6], [0, 26.7, 0], [-4.6, 0, 20.6]], "electronic_permittivity_tensor": [[17.0, 0, -4.6], [0, 23.6, 0], [-4.6, 0, 19.2]], "born_charges_e": [{"site": "Au", "mean": -1.21, "tensor": [[-1.21, -0.38, -0.08], [-0.82, -1.24, -0.35], [0.07, -0.24, -1.19]]}, {"site": "Ge", "mean": 1.52, "tensor": [[1.16, -0.11, -0.3], [0.01, 1.94, 0.55], [-0.43, 0.57, 1.46]]}, {"site": "P", "mean": -0.31, "tensor": [[0.04, -0.02, 0.38], [0.49, -0.7, -0.69], [0.36, -0.89, -0.27]]}], "infrared_active_frequencies_cm-1": [77, 100, 116, 126, 171, 193, 220, 220, 247, 259, 325, 350, 382, 385, 431], "permittivity_that_each_adds": [0.49, 0.34, 0.03, 0.18, 0.29, 0.33, 0.04, 0.07, 0.05, 0.01, 0.07, 0.06, 0.0, 0.02, 0.01], "other_optical_frequencies_cm-1": [], "highest_polar_longitudinal_frequency_cm-1": 431}, "ground_state": {"method": "r²SCAN", "program": "dft", "energy_above_hull_meV_per_atom": 35, "magnetic_order": "none"}, "notes_on_the_results": {"notes": ["The k-mesh may be coarse for the vibrations. It wasn't refined further, since a small error in their forces would change the static permittivity by under 4%.", "The least direct gap is only 0.95 eV in r²SCAN, whose gaps are usually too narrow, so the electronic permittivity and the figures that grow with it may be too large. In our tests r²SCAN's ε∞ was 7% above measurement in GaAs, but 29% in Cu₂O, whose band edge has d states.", "Of the 1.99 that the ions add to the mean permittivity, 0.49 comes from the vibration at 77 cm⁻¹ (kinetic energy 97% Au), 0.34 from that at 100 cm⁻¹ (63% Au and 36% Ge) and 0.33 from that at 193 cm⁻¹ (62% Ge and 31% Au). The polar vibrations' mean frequency, weighted by what each adds and taken over inverse squares, is 114 cm⁻¹.", "The lowest optical vibration's kinetic energy is 97% Au, and the highest one's 99% P.", "The remaining notes are on the crystal's structure and ground state.", "The crystal lies 35 meV per atom above another structure of this formula, one from our own calculations in space group Cc.", "In r²SCAN, a gap as narrow as this crystal's is often half the real one, or less."], "on_the_method": {"known_error": "In our tests against measurements, in r²SCAN, electronic permittivities over 5, in transition metals' compounds, were typically 16% too high (12 crystals), and static ones from 20 to 40 were 16% off (20, mostly measured at room temperature)."}}, "run_times": {"this_property": ["r²SCAN DFPT Γ-point phonons, permittivity and Born charges with their ground state (6 atoms, 175 k-points, 972-point k-mesh for the density and further k-points of its own for the field's response): 2.9 min on 16 vCPUs (AMD EPYC)."]}}